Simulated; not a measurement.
{"formula": "La5Au2N2", "space_group": "Ima2", "property": "electric field gradients and quadrupole couplings", "method": {"name": "r²SCAN+rVV10", "program": "dft", "known_error": "These runs use's own PAW data, which differ from the ground state's."}, "notes": ["The gradients are for atoms at rest. Vzz is the tensor's principal value of largest size. A coupling is the size of eQVzz/h, for the isotope's tabulated quadrupole moment Q (Stone, IAEA, INDC(NDS)-0833, 2021). A site's number counts its element's sites in the structure's order.", "Spin–orbit coupling is left out, which can move the gradients at and beside Au. In our tests it moved some heavy elements' by next to nothing, and Bi's in Bi₂Se₃ by over half."], "structure": {"cell": {"a": 18.721, "b": 7.268, "c": 7.028}, "sites": [["La", "4b", 0.25, 0.1289, 0], ["La", "8c", 0.0153, 0.2431, 0.1407], ["La", "8c", 0.1416, 0.5639, 0.9205], ["Au", "8c", 0.1046, 0.5221, 0.3827], ["N", "4a", 0, 0, 0.3992], ["N", "4b", 0.25, 0.0754, 0.3445]], "relaxed_in": "r²SCAN+rVV10", "starting_structure": "a calculated one from the Alexandria database"}, "values": {"sites": {"La1": {"Vzz_1e21_V_per_m2": -21.2, "asymmetry": 0.28, "isotope": "139La", "quadrupole_coupling_size_MHz": 106, "highest_NQR_line_MHz": 22.5}, "La2": {"Vzz_1e21_V_per_m2": -28.1, "asymmetry": 0.14, "isotope": "139La", "quadrupole_coupling_size_MHz": 140, "highest_NQR_line_MHz": 29.9}, "La3": {"Vzz_1e21_V_per_m2": -25.2, "asymmetry": 0.17, "isotope": "139La", "quadrupole_coupling_size_MHz": 125, "highest_NQR_line_MHz": 26.8}, "Au": {"Vzz_1e21_V_per_m2": 17.8, "asymmetry": 0.77, "Vzz_axis": "at 55° to its shortest bond (to La)", "isotope": "197Au", "quadrupole_coupling_size_MHz": 236, "highest_NQR_line_MHz": 129}, "N1": {"Vzz_1e21_V_per_m2": 2.11, "asymmetry": 0.04, "isotope": "14N", "quadrupole_coupling_size_MHz": 1.04, "highest_NQR_line_MHz": 0.791}, "N2": {"Vzz_1e21_V_per_m2": 0.98, "asymmetry": 0.58, "isotope": "14N", "quadrupole_coupling_size_MHz": 0.485, "highest_NQR_line_MHz": 0.434}}}, "ground_state": {"method": "r²SCAN+rVV10", "program": "dft", "energy_above_hull_meV_per_atom": 62, "magnetic_order": "none"}, "notes_on_the_results": {"notes": ["By Löwdin's projections in the DFT code, Au's d orbitals hold 9.55 electrons, and dxy + dx²−y² − (dxz + dyz)/2 − dz² is 0.00, with z along the axis of Vzz. These counts move charge from anions to cations, so they compare only between sites with like neighbours, and to about 0.03 electron. A positive imbalance makes Vzz more positive, but uneven p orbitals, which aren't counted, often outweigh it.", "The gradient at Au is less sure than the known error says. Those of linear gold(I) were 11 to 38% too small, and those of square-planar gold(III) up to 1.9 mm/s off, most of all where the measured one is near zero.", "At La1, La2, La3, N1 and N2, a coarser mesh of k-points may change the gradient by up to a quarter, or by 0.04 × 10²¹ V/m² where it is small."]}, "run_times": {"this_property": ["r²SCAN+rVV10 single point with electric field gradients (18 atoms, 400 k-points): 6.9 min on 4 vCPUs (Intel Xeon).", "r²SCAN+rVV10 single point with electric field gradients on a coarser k-mesh as a check (18 atoms, 200 k-points): 3.7 min on 4 vCPUs (Intel Xeon).", "r²SCAN+rVV10 single point (18 atoms, 200 k-points): 66 s on 16 vCPUs (Intel Xeon).", "Together these used 60 vCPU-minutes."]}}